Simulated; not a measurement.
{"formula": "AgTa2F12", "space_group": "P-1", "property": "surface energy and band edges", "of": {"face": "(0 0 1)", "termination": "F, with F at 0.67 Å and TaF at 1.52 Å beneath it as cut"}, "method": {"name": "r²SCAN+rVV10 on a slab, with HSE06 for the band edges that are marked so", "program": "dft", "known_error": "Magnets with a gap are untested, and on ten faces of other crystals ionisation energies were on average 0.8 eV too low in r²SCAN and 0.4 eV off in HSE06, and up to 1.7 and 1.1 too low."}, "notes": ["The slab was started in the crystal's magnetic order, and no other was tried at the face.", "Layers, chains or molecules can stay where the learned potential left them, with forces under the limit, so the outer atoms' moves are unsure.", "The moments are sizes, for each element's outermost atoms, however deep those lie. Each is within a sphere whose radius is about 0.4 of its atom's shortest bond, so a change in that bond at the face changes the value by that alone.", "The cut breaks no bond between nearest neighbours.", "The slab's atoms weren't shaken in DFT, so any distortion that orders the orbitals at the face may have been missed. In our tests with a U on six faces whose ions have a choice of orbitals, shaking lowered two surface energies, by 12 and 23%.", "The slab is bare and stoichiometric. A learned potential (PET-OMat) chose its cut and starting positions, from which r²SCAN+rVV10 relaxed it, with its middle held. A reconstruction may have been missed.", "The values leave out spin–orbit coupling.", "The remaining notes are on the crystal's structure and ground state.", "Without a U, the gap in r²SCAN+rVV10 of a compound with moments on an open d shell can be several times too narrow.", "r²SCAN+rVV10 can choose the wrong magnetic order, or give one to a crystal that really has none."], "caution": "The crystal's structure or ground state is in some doubt; see the notes after the results.", "values": {"surface_energy_J_per_m2": 0.14, "cleavage_energy_meV_per_A2": 17.1, "ionisation_energy_eV": 9.4, "electron_affinity_eV": 8.12, "ionisation_energy_hse06_eV": 10.8, "electron_affinity_hse06_eV": 7.6, "gap_at_face_eV": 1.27, "tensile_surface_stress_averaged_over_directions_N_per_m": 0.0, "outer_atoms_move_out_from_slab_middle_A": {"F": 0.01}, "moment_within_spheres_of_topmost_atoms_μB": {"Ag": 0.62}, "their_moment_within_spheres_in_the_crystal_μB": {"Ag": 0.62}}, "structure": {"cell": {"a": 4.975, "b": 5.417, "c": 8.782, "alpha": 76.56, "beta": 88.6, "gamma": 65.64}, "sites": [["Ag", "1a", 0, 0, 0], ["Ta", "2i", 0.2335, 0.5262, 0.7218], ["F", "2i", 0.1669, 0.2461, 0.2743], ["F", "2i", 0.1995, 0.2797, 0.9253], ["F", "2i", 0.1799, 0.2804, 0.6237], ["F", "2i", 0.2893, 0.7417, 0.8663], ["F", "2i", 0.2972, 0.7504, 0.545], ["F", "2i", 0.3525, 0.6907, 0.2242]], "relaxed_in": "r²SCAN+rVV10", "starting_structure": "a measured one from the Crystallography Open Database", "slab": {"atoms": 45, "thickness_A": 25.5, "surface_cell": {"a": 4.97, "b": 5.42, "gamma": 65.6}}}, "ground_state": {"method": "r²SCAN+rVV10", "program": "dft", "energy_above_hull_meV_per_atom": 0, "magnetic_order": "ferromagnetic", "kind_of_order_is_decided_in_this_method": false}, "notes_on_the_results": {"notes": ["The remaining notes are on the crystal's structure and ground state.", "Its volume ends 6% smaller than in the measured structure from which it began. The calculation leaves out thermal and zero-point expansion.", "The magnetic order is undecided, since the lowest states are too close to rank with confidence."]}, "run_times": {"this_property": ["The learned potential PET-OMat, first guess at the structure, which DFT may not use (15 atoms): 11 s on 4 vCPUs (AMD EPYC).", "The learned potential PET-OMat, screening and relaxations of candidate slabs, 4 runs: from 2.0 min (at most 96 atoms, 1 face) to 8.9 min (at most 96 atoms, 13 faces) on 16 vCPUs (AMD EPYC), summing to 19 min.", "r²SCAN+rVV10 relaxation in a fixed cell, 6 runs (spin-polarised, cell with vacuum): from 29 s (30 atoms, 12 k-points, 7 steps) to 78 s (75 atoms, 6 k-points, 7 steps) on 16 vCPUs (AMD EPYC), summing to 5.3 min.", "r²SCAN+rVV10 single point, 12 runs (spin-polarised): from 10 s (15 atoms, 60 k-points) to 74 s (75 atoms, 12 k-points, cell with vacuum) on 16 vCPUs (AMD EPYC), summing to 6.0 min.", "r²SCAN+rVV10 single point with band energies, 4 runs (spin-polarised): from 8 s (15 atoms, 40 k-points, bands at 1 k-point) to 2.5 min (75 atoms, 12 k-points, bands at 29 k-points, cell with vacuum) on 16 vCPUs (AMD EPYC), summing to 5.6 min.", "HSE06 single point with band energies (15 atoms, 40 k-points, bands at 3 k-points, spin-polarised): 34 s on 16 vCPUs (AMD EPYC).", "HSE06 single point, 3 runs (spin-polarised, cell with vacuum): from 72 s (30 atoms, 9 k-points) to 2.4 min (45 atoms, 6 k-points) on 16 vCPUs (AMD EPYC), summing to 6.0 min.", "Together these used 11 vCPU-hours.", "These runs were for 3 cuts of its faces together."]}}